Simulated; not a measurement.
{"formula": "La4YMg5", "space_group": "P4/mmm", "property": "plasma frequency and Fermi velocity", "method": {"name": "r²SCAN", "program": "The DFT code and BoltzTraP2 26.3.1", "known_error": "In our tests on 28 metals, its plasma frequencies missed the measured ones by 13% in the median and were mostly too high, most of all in the magnets Fe and FeSn, at 1.7 and 2.6 times the measured."}, "notes": ["BoltzTraP2 interpolated the bands from 468 irreducible k-points. The sums over the Fermi surface are at 300 K, without spin–orbit coupling. The plasma frequency is Drude's, unscreened. All electrons are taken to have one mean free path λ, which isn't calculated. Correlations that make electrons heavier are left out.", "These are the figures of the magnetic order that is given, and can change much with that order."], "caution": "The crystal's structure or ground state is in some doubt; see the notes after the results.", "structure": {"cell": {"a": 3.941, "c": 19.775}, "sites": [["La", "2g", 0, 0, 0.1946], ["La", "2g", 0, 0, 0.3974], ["Y", "1a", 0, 0, 0], ["Mg", "1d", 0.5, 0.5, 0.5], ["Mg", "2h", 0.5, 0.5, 0.0907], ["Mg", "2h", 0.5, 0.5, 0.2962]], "relaxed_in": "r²SCAN", "starting_structure": "a calculated one from the Alexandria database"}, "values": {"plasma_frequency_eV": 2.74, "rms_fermi_velocity_1e5_m_per_s": 2.92, "resistivity_times_mean_free_path_1e-16_ohm_m2": 22.3, "lowest_plasma_frequency_eV": 2.22, "highest_plasma_frequency_eV": 2.96, "resistivity_times_mean_free_path_along_best_axis_1e-16_ohm_m2": 18.8, "resistivity_times_mean_free_path_along_worst_axis_1e-16_ohm_m2": 35.2, "spin_polarisation_of_current_percent": 1}, "ground_state": {"method": "r²SCAN", "program": "dft", "energy_above_hull_meV_per_atom": 4, "magnetic_order": "ferrimagnetic", "kind_of_order_is_decided_in_this_method": false}, "notes_on_the_results": {"notes": ["The plasma frequency is 2.96 eV in the ab plane and 2.22 along c, with a root mean square of 2.74.", "The resistivity times λ is 18.8 × 10⁻¹⁶ Ω m² in the ab plane and 35.2 along c, with a harmonic mean of 22.3.", "The mean plasma frequency is 1.94 eV for the spin of the positive moments and 1.93 eV for the spin of the negative moments, which add in squares. In these sums the two spins have 0.50 and 0.53 states per eV and atom, with root-mean-square velocities of 2.98 and 2.86 × 10⁵ m/s. With one relaxation time, the current's spin polarisation is 1%, in favour of the spin of the positive moments.", "The remaining notes are on the crystal's structure and ground state.", "The magnetic order is undecided, since the lowest states are too close to rank with confidence. DFT often gives a metal weak moments that the real one lacks, so this one's may not be real."]}, "run_times": {"this_property": ["r²SCAN single point with band energies, 7 runs (10 atoms, 324 k-points, spin-polarised): from 16 s (bands at 84 k-points) to 50 s (bands at 468 k-points) on 16 vCPUs (AMD EPYC), summing to 4.1 min.", "BoltzTraP2, band interpolation and Boltzmann transport, 4 runs (10 atoms): from 7 s (20 bands, 44 irreducible k-points) to 9 s (22 bands, 468 irreducible k-points) on 4 vCPUs (AMD EPYC), summing to 31 s.", "Together these used 67 vCPU-minutes."]}}